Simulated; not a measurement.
{"formula": "Pt(IO3)4", "space_group": "P-1", "property": "band gap", "method": {"name": "HSE06, without phonons or spin–orbit coupling, but for the values that name the coupling", "program": "dft", "known_error": "We have no test on such crystals, and in our tests on nine compounds of Pd, Pt or Ir without moments, none an oxide, fluoride or chloride, HSE06 missed the measured gap by 0.3 eV on average, either way."}, "notes": ["If this gap lies between the filled and the empty d levels of Pt, excitations within that shell can absorb light far below it.", "HSE06's band edges were sought on its k-mesh, at points where the ground state's bands lie at or near their edges, and where its own levels pointed to a narrower gap. So a place that symmetry doesn't fix is usually taken from those bands, and is only rough.", "The change that spin–orbit coupling makes to the gap is from HSE06 made self-consistent with it.", "Coordinates of k are in the reciprocal axes of the conventional cell."], "structure": {"cell": {"a": 4.718, "b": 6.434, "c": 8.215, "alpha": 86.18, "beta": 87.72, "gamma": 89.06}, "sites": [["Pt", "1a", 0, 0, 0], ["I", "2i", 0.0126, 0.2968, 0.6557], ["I", "2i", 0.4934, 0.2213, 0.2474], ["O", "2i", 0.1797, 0.2322, 0.8576], ["O", "2i", 0.1851, 0.55, 0.6189], ["O", "2i", 0.1773, 0.0502, 0.2102], ["O", "2i", 0.2681, 0.1487, 0.5388], ["O", "2i", 0.318, 0.8026, 0.9541], ["O", "2i", 0.324, 0.4588, 0.1863]], "relaxed_in": "r²SCAN+rVV10", "starting_structure": "a guess, made by putting other elements into another crystal's structure, and relaxing or resizing it with learned potentials"}, "values": {"band_gap_eV": 3.36, "gap_type": "indirect", "valence_top_at": "near k = (0.27, 0, 0.16)", "conduction_bottom_at": "zone-boundary point k = (0, 0, 0.5)", "least_direct_gap_eV": 3.49, "least_direct_gap_at": "zone-boundary point k = (0.5, 0.5, 0.5)", "band_gap_with_spin_orbit_eV": 3.33, "least_direct_gap_with_spin_orbit_eV": 3.44}, "ground_state": {"method": "r²SCAN+rVV10", "program": "dft", "energy_above_hull_meV_per_atom": 13, "band_gap_eV": 2.22, "band_gap_with_spin_orbit_eV": 2.17, "magnetic_order": "none"}, "run_times": {"this_property": ["HSE06 single point with band energies, 2 runs (17 atoms): 44 s (40 k-points, bands at 9 k-points) and 69 s (18 k-points, bands at 3 k-points) on 16 vCPUs (Intel Xeon).", "HSE06+SOC single point with band energies (17 atoms, 18 k-points, bands at 3 k-points): 3.1 min on 16 vCPUs (Intel Xeon).", "Together these used 79 vCPU-minutes."]}}